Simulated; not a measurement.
{"material": "amorphous SiO₂/largely crystalline HfO₂ with an oxide layer of 50% Ba and 50% La, at 3.6×10¹⁴ cations/cm²", "family": "thinner and thicker dipole layers between amorphous silica and largely crystalline hafnia", "design": {"dopant": "La", "codopant": "Ba", "share": 50, "cations": 4}, "added_cations_1e14_per_cm2": {"Ba": 1.81, "La": 1.81}, "method": "Learned potentials made this structure. NEP89 quenched the two films, and PET-MAD relaxed them, and then, with every mass set to 25 u, melted the middle of the stack at 5000 K, held it at 3200 K for 4.5 ps, cooled it to 1400 K in 9 ps and then to 100 K, and relaxed it. r²SCAN at 500 eV (PAW, Γ point, dipole correction) then relaxed it for up to 12 steps, towards 0.12 eV/Å. Atoms tagged 0 stayed where the potentials put them, and those tagged 2 moved as one body. The undoped stacks' and crystalline oxides' values were calculated beforehand in the DFT code, with the same PAW files. A threshold shift is the vacuum step of a blank, which is the same stack with a layer of HfO₂, less this stack's. The blank's layer has as many cations as this one. What HSE06 adds to the blank is taken from a blank with eight. No cell was tested for whether bonds still join the silica to the hafnia.", "check_against_measurements": "At this dose the method failed its check. With La, Al and Y, mean shifts from the blank were 0.165 V off, where predicting no shift gives 0.166, though the three came out in the measured order. From the stack with no layer, which wasn't the check's zero, they were 0.05 V off. The measured values were interpolated or scaled from other doses, and the other elements and quantities are unchecked at this one. No measured shift was compared for Ba. Measured with La alone, in other stacks: −55 mV for each 10¹⁴/cm² (Suarez-Segovia et al., IEEE Electron Device Letters), and −0.35 V from a cap of unknown dose (Sato et al., VLSI Symposium 2008).", "limits": "There is no silicon channel, gate metal or fixed charge, and the layer was put at the interface by hand. The potentials have no explicit long-range electrostatics. PET-MAD's energies favour large dipoles more than r²SCAN's do, so it probably exaggerates differences between layers. The slab's free faces can set its gap. The melt's height is fixed by an assumed volume for each oxide, which the added thickness mostly repeats.", "note": "This is one small glass. Its step scatters from glass to glass by 0.6 to 1.2 V, depending on the layer, so only the mean of many is a prediction. A state's shares are as the DFT code divides it among the atoms, and another division would give other shares.", "zero_of_the_shifts": "The blank only adds HfO₂ to HfO₂, which should shift nothing, yet its vacuum step lies 0.21 ± 0.05 V from that of the stack with no layer, for an unknown cause. So the zero of these shifts is unsure by about that much, and those from the blank were mostly more negative than the measured ones.", "threshold_shift_of_all_cells_V": {"mean": -0.642, "standard_error": 0.069, "cells": 128, "mean_from_the_stack_with_no_layer": -0.429}, "r2SCAN": {"vacuum_step_hafnia_less_silica_eV": 0.923, "slab_gap_eV": 3.299, "highest_filled_state_shares": {"O": 0.96, "Si": 0.0, "Hf": 0.04, "La": 0.0, "Ba": 0.0}, "lowest_empty_state_shares": {"O": 0.68, "Si": 0.3, "Hf": 0.0, "La": 0.0, "Ba": 0.02}, "threshold_shift_V": -2.112, "largest_force_left_eV_per_angstrom": 0.459, "dopants": {"Ba": {"effective_coordination_number": 5.73, "oxygen_bond_angstrom": 2.692, "share_of_its_oxygens_on_Si": 0.77, "share_of_its_oxygens_on_Hf": 0.31}, "La": {"effective_coordination_number": 5.5, "oxygen_bond_angstrom": 2.417, "share_of_its_oxygens_on_Si": 0.4, "share_of_its_oxygens_on_Hf": 0.6}}, "Si_O_Si_bridges": 42, "oxygens_on_one_Si": 12, "O_O_bonds": 0}, "structure_from_the_learned_potentials": {"cell_angstrom": [10.5, 10.5, 28.0], "elements": "O O Si O O O O O O O Si O O O Si Si O O Si Si O O Si Si O O Si O Si Si O Si Si Si Si Si O Si Si O Si O Si O O O O O Si O O O O O O Si O O O O O O O Si O O Si O O O O O O Hf Hf Hf O O O Hf O O O O O Hf O O O Hf Hf Hf O O O Hf O O O O O Hf O O O O O O O Hf O O O O Hf O Hf O O Hf Hf O O O Hf O O O O O Hf O Hf Hf Hf Hf O Hf O O O Hf O Hf O O O La O O Ba La Ba", "tags": "101000101101001011110110100000111000111111111010111100001000001000010111221122212111221111121222212112122121221211111212211122222221111211122221111111111", "positions_angstrom": [[8.31, 8.724, 9.993], [10.096, 2.97, 6.036], [2.006, 0.435, 11.222], [10.276, 7.886, 8.159], [8.275, 9.634, 7.516], [0.673, 5.413, 7.277], [8.198, 4.891, 10.348], [6.567, 9.819, 5.371], [1.205, 6.185, 9.655], [1.169, 1.574, 12.016], [7.968, 6.648, 6.385], [4.811, 0.704, 14.96], [10.433, 0.871, 7.58], [6.603, 4.826, 8.377], [5.946, 7.838, 13.134], [10.237, 1.318, 6.026], [10.48, 10.278, 14.852], [9.195, 1.276, 12.393], [7.803, 0.77, 12.98], [2.158, 5.422, 10.727], [8.426, 7.992, 5.529], [2.295, 9.866, 12.361], [6.222, 3.343, 12.499], [3.906, 7.888, 7.935], [3.44, 6.405, 11.016], [9.047, 0.356, 5.401], [1.273, 0.52, 8.411], [5.052, 3.951, 6.555], [8.095, 9.594, 5.903], [8.754, 8.41, 8.467], [5.869, 3.927, 10.997], [4.665, 7.354, 10.648], [3.04, 2.546, 9.601], [2.573, 0.771, 5.871], [4.541, 2.48, 7.006], [5.128, 10.182, 6.036], [3.326, 1.308, 10.668], [10.314, 2.414, 12.311], [8.439, 8.55, 11.672], [9.86, 8.045, 12.073], [6.616, 5.016, 10.003], [5.788, 8.875, 14.345], [4.723, 9.659, 15.32], [2.813, 4.029, 10.143], [1.408, 5.282, 12.096], [2.347, 10.496, 7.307], [4.993, 3.501, 13.531], [4.578, 6.407, 7.786], [8.897, 3.432, 9.857], [10.056, 3.34, 10.997], [5.97, 6.468, 10.303], [7.86, 2.253, 9.792], [7.896, 7.128, 7.954], [5.435, 1.147, 6.718], [3.135, 2.264, 6.21], [9.962, 4.317, 6.998], [5.024, 8.345, 11.874], [4.354, 2.448, 8.612], [2.32, 7.533, 7.696], [6.473, 6.124, 6.028], [8.878, 5.3, 6.275], [1.109, 0.936, 5.19], [4.27, 8.392, 9.436], [0.96, 6.769, 8.171], [9.624, 3.639, 8.445], [4.681, 8.892, 6.921], [5.628, 5.337, 7.178], [1.746, 2.057, 8.788], [3.78, 10.468, 5.112], [7.6, 9.919, 12.075], [10.288, 3.324, 13.594], [1.277, 10.285, 9.859], [5.778, 5.675, 20.878], [7.032, 2.173, 22.459], [3.196, 8.181, 17.688], [5.296, 2.224, 18.706], [8.501, 5.677, 21.064], [5.778, 2.173, 20.877], [5.74, 0.424, 22.834], [0.317, 9.091, 18.714], [5.739, 7.43, 22.833], [7.033, 7.531, 18.248], [7.401, 4.215, 13.24], [2.244, 1.742, 14.737], [0.486, 3.925, 22.825], [9.617, 7.425, 21.352], [4.922, 9.227, 16.876], [9.663, 7.354, 19.178], [7.148, 2.591, 18.293], [4.045, 2.566, 15.152], [6.408, 5.18, 14.762], [7.035, 9.172, 22.459], [1.866, 9.721, 17.736], [3.253, 2.176, 21.073], [5.781, 9.17, 20.876], [9.615, 3.925, 21.351], [0.486, 0.424, 22.826], [4.823, 0.37, 19.228], [8.502, 9.174, 21.065], [4.443, 3.981, 19.179], [4.436, 7.888, 19.147], [4.365, 7.428, 21.363], [7.758, 0.549, 14.546], [8.182, 7.423, 22.882], [2.927, 3.925, 22.885], [2.839, 4.202, 15.464], [5.739, 3.927, 22.834], [1.779, 4.455, 17.911], [8.18, 3.925, 22.878], [1.778, 9.174, 22.459], [9.753, 3.879, 19.258], [0.485, 7.425, 22.826], [9.623, 8.83, 16.979], [7.704, 6.402, 15.497], [3.683, 4.645, 17.353], [4.028, 2.416, 17.144], [8.98, 2.162, 18.681], [0.529, 5.669, 20.869], [5.424, 4.25, 16.127], [1.779, 5.673, 22.458], [7.034, 5.675, 22.459], [1.603, 7.315, 18.61], [5.338, 6.431, 13.656], [7.399, 10.33, 17.535], [9.616, 0.426, 21.353], [3.25, 9.178, 21.073], [2.926, 0.426, 22.888], [3.251, 5.677, 21.072], [0.525, 2.173, 20.871], [8.182, 0.424, 22.88], [4.367, 0.426, 21.364], [9.72, 0.33, 19.218], [8.581, 7.109, 17.196], [8.875, 0.106, 16.141], [6.071, 9.203, 18.656], [4.367, 3.928, 21.362], [9.587, 1.854, 16.805], [1.78, 10.437, 14.277], [6.606, 1.751, 12.399], [0.528, 9.17, 20.871], [8.499, 2.174, 21.065], [1.78, 2.175, 22.457], [2.925, 7.425, 22.886], [0.455, 5.616, 18.801], [9.76, 5.509, 17.217], [3.152, 9.134, 15.076], [0.297, 5.799, 14.644], [9.688, 5.676, 12.816], [3.569, 6.524, 16.666], [7.418, 7.497, 12.49], [6.22, 0.552, 9.903], [0.531, 3.822, 15.762], [2.664, 6.504, 14.087]]}, "structure_after_r2SCAN": {"cell_angstrom": [10.5, 10.5, 28.0], "elements": "O O Si O O O O O O O Si O O O Si Si O O Si Si O O Si Si O O Si O Si Si O Si Si Si Si Si O Si Si O Si O Si O O O O O Si O O O O O O Si O O O O O O O Si O O Si O O O O O O Hf Hf Hf O O O Hf O O O O O Hf O O O Hf Hf Hf O O O Hf O O O O O Hf O O O O O O O Hf O O O O Hf O Hf O O Hf Hf O O O Hf O O O O O Hf O Hf Hf Hf Hf O Hf O O O Hf O Hf O O O La O O Ba La Ba", "tags": "101000101101001011110110100000111000111111111010111100001000001000010111221122212111221111121222212112122121221211111212211122222221111211122221111111111", "positions_angstrom": [[8.32, 8.783, 9.963], [10.096, 2.97, 6.036], [2.016, 0.533, 11.335], [10.276, 7.886, 8.159], [8.275, 9.634, 7.516], [0.673, 5.413, 7.277], [8.213, 5.012, 10.278], [6.567, 9.819, 5.371], [1.232, 6.181, 9.641], [1.272, 1.896, 11.766], [7.968, 6.648, 6.385], [4.599, 0.686, 14.615], [10.433, 0.871, 7.58], [6.603, 4.826, 8.377], [6.071, 7.915, 13.039], [10.237, 1.318, 6.026], [10.504, 10.402, 14.784], [9.35, 1.335, 12.351], [7.933, 0.884, 12.914], [2.21, 5.408, 10.687], [8.426, 7.992, 5.529], [2.201, 10.148, 12.635], [6.293, 3.41, 12.442], [3.906, 7.888, 7.935], [3.478, 6.424, 10.973], [9.047, 0.356, 5.401], [1.273, 0.52, 8.411], [5.052, 3.951, 6.555], [8.095, 9.594, 5.903], [8.754, 8.41, 8.467], [5.885, 4.014, 10.964], [4.683, 7.404, 10.623], [3.047, 2.52, 9.616], [2.573, 0.771, 5.871], [4.541, 2.48, 7.006], [5.128, 10.182, 6.036], [3.394, 1.287, 10.67], [10.396, 2.545, 12.275], [8.542, 8.637, 11.62], [9.966, 8.118, 11.973], [6.629, 5.092, 9.982], [6.071, 9.027, 14.192], [4.907, 9.709, 15.103], [2.864, 4.037, 10.088], [1.46, 5.267, 12.047], [2.347, 10.496, 7.307], [5.062, 3.527, 13.456], [4.578, 6.407, 7.786], [8.872, 3.519, 9.855], [9.976, 3.507, 11.03], [5.993, 6.552, 10.246], [7.838, 2.339, 9.771], [7.896, 7.128, 7.954], [5.435, 1.147, 6.718], [3.135, 2.264, 6.21], [9.962, 4.317, 6.998], [5.065, 8.408, 11.832], [4.354, 2.448, 8.612], [2.32, 7.533, 7.696], [6.473, 6.124, 6.028], [8.878, 5.3, 6.275], [1.109, 0.936, 5.19], [4.262, 8.428, 9.416], [0.96, 6.769, 8.171], [9.624, 3.639, 8.445], [4.681, 8.892, 6.921], [5.628, 5.337, 7.178], [1.77, 2.061, 8.756], [3.78, 10.468, 5.112], [7.726, 10.003, 12.058], [10.346, 3.423, 13.582], [1.324, 10.342, 9.909], [6.056, 5.894, 20.671], [7.311, 2.392, 22.252], [3.451, 8.34, 17.303], [5.619, 2.41, 18.523], [8.779, 5.896, 20.857], [6.057, 2.392, 20.67], [6.019, 0.643, 22.627], [0.546, 9.309, 18.394], [6.017, 7.649, 22.626], [7.239, 7.734, 18.115], [7.486, 4.292, 13.139], [2.169, 1.851, 14.908], [0.764, 4.144, 22.618], [9.896, 7.644, 21.145], [5.192, 9.497, 16.677], [9.936, 7.625, 18.967], [7.447, 2.928, 18.165], [4.045, 2.602, 15.025], [6.573, 5.287, 14.681], [7.313, 9.391, 22.252], [1.913, 9.852, 16.914], [3.532, 2.395, 20.866], [6.06, 9.389, 20.668], [9.894, 4.144, 21.144], [0.765, 0.644, 22.619], [5.05, 0.586, 19.049], [8.781, 9.393, 20.858], [4.712, 4.136, 18.982], [4.603, 8.163, 18.878], [4.643, 7.647, 21.156], [7.796, 0.781, 14.488], [8.461, 7.642, 22.675], [3.206, 4.144, 22.678], [3.03, 4.324, 15.323], [6.018, 4.146, 22.627], [2.024, 4.698, 17.759], [8.458, 4.144, 22.67], [2.056, 9.393, 22.252], [10.066, 4.101, 19.051], [0.764, 7.644, 22.619], [9.697, 9.053, 16.834], [7.886, 6.522, 15.346], [3.935, 4.763, 17.201], [4.288, 2.493, 16.968], [9.242, 2.397, 18.559], [0.807, 5.888, 20.662], [5.67, 4.37, 16.064], [2.057, 5.892, 22.251], [7.313, 5.894, 22.252], [1.847, 7.628, 18.31], [5.462, 6.537, 13.606], [7.568, 10.657, 17.503], [9.894, 0.645, 21.146], [3.529, 9.397, 20.866], [3.205, 0.645, 22.681], [3.53, 5.896, 20.865], [0.804, 2.392, 20.664], [8.46, 0.643, 22.674], [4.645, 0.645, 21.157], [10.058, 0.538, 18.975], [8.752, 7.294, 17.043], [8.971, 0.368, 16.043], [6.258, 9.408, 18.518], [4.646, 4.146, 21.155], [9.752, 2.101, 16.65], [1.907, 10.431, 14.781], [6.725, 1.834, 12.299], [0.806, 9.389, 20.664], [8.777, 2.393, 20.858], [2.058, 2.394, 22.25], [3.204, 7.644, 22.679], [0.711, 5.873, 18.616], [9.972, 5.729, 17.082], [3.461, 8.906, 14.991], [0.44, 5.961, 14.551], [9.756, 5.776, 12.786], [3.907, 6.625, 16.505], [7.509, 7.557, 12.359], [6.204, 0.607, 9.939], [0.689, 3.96, 15.704], [2.793, 6.541, 13.927]]}, "run_times": ["melt and quench of 2 cells with the learned potential PET-MAD, 64 runs (153 atoms): 1,863 to 4,908 s each on 4 vCPUs (AMD EPYC, Intel Xeon).", "r²SCAN relaxation, 128 runs (153 atoms): 119 to 816 s each on 16 vCPUs (AMD EPYC, Intel Xeon).", "HSE06 single point, 4 runs (153 atoms): 329 to 444 s each on 16 vCPUs (AMD EPYC)."]}